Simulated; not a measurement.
{"formula": "Mn2FeZnN", "space_group": "P4/mmm", "property": "magnetocrystalline anisotropy and orbital moments", "method": {"name": "r²SCAN with spin–orbit coupling, in the projected form, by second variation, summed by tetrahedra, without the spins' canting", "program": "dft", "known_error": "On 20 ferromagnetic metals in our tests, given their measured structures and orders, it had the measured easy direction for 16 and the anisotropy constant within a factor of two for 10, but another order can reverse its sign. r²SCAN has no unique form for spins that can tilt. On 60 random magnets with small cells, in the DFT code but with smearing, older PAW data and coarser k-meshes, the spin–orbit part in its multicollinear form, which we trust less, differed from the projected form's by a median of 21%, and had the other sign for 6."}, "notes": ["The anisotropy is for 0 K, and includes the dipolar energy. We haven't tested the orbital moments against measurements.", "The remaining notes are on the crystal's structure and ground state.", "r²SCAN can give a metal moments that are too large, or that the real one lacks, and can choose the wrong order.", "r²SCAN's large moments on Mn made several metals' volumes over 5% too large in our tests.", "r²SCAN puts the magnetic metals Cr, Fe and Co too low in energy beside many of their compounds, so this crystal's energy above the hull may be too high."], "caution": "The crystal's structure or ground state is in some doubt; see the notes after the results.", "structure": {"cell": {"a": 3.986, "c": 3.727}, "sites": [["Mn", "2e", 0, 0.5, 0.5], ["Fe", "1a", 0, 0, 0], ["Zn", "1c", 0.5, 0.5, 0], ["N", "1b", 0, 0, 0.5]], "relaxed_in": "r²SCAN", "starting_structure": "a calculated one, made by putting other elements into a structure from the Materials Project or the Crystallography Open Database and relaxing it with the learned potential PET-OMat"}, "values": {"anisotropy_constant_MJ_per_m3": 0.052, "anisotropy_energy_meV_per_magnetic_atom": 0.0064, "easy_axis": "[0.22 0.22 1]", "hard_axis": "[2 2 −1]", "direction_is_clear_of_the_k_point_error": true, "orbital_moments_μB": {"spins along [0.22 0.22 1]": {"Mn": 0.009, "Fe": 0.055, "N": -0.002}, "spins along [1 −1 0]": {"Mn": 0.01, "Fe": 0.041, "N": -0.002}}}, "ground_state": {"method": "r²SCAN", "program": "dft", "energy_above_hull_meV_per_atom": 44, "magnetic_order": "antiferromagnetic"}, "notes_on_the_results": {"notes": ["In the calculated order, spins are opposed in 1/4 of the Fe–Mn pairs at 2.73 Å and in 1/4 of the Mn–Mn pairs at 2.82 Å. The real crystal's pattern can be another.", "Spin–orbit coupling is added to the collinear state by second variation. In r²SCAN the spin moments within atomic spheres are Mn ±3.05; Fe ±2.20; Zn ±0.06; N ±0.05 and 0.00 μB. The magnetic atoms are taken to be those of Mn and Fe.", "The easiest direction is [0.22 0.22 1]. Spins along [1 −1 0] cost 0.0064 meV per magnetic atom more, and along [2 2 −1], the hardest, 0.1089. The barrier between the first two is K = 0.052 MJ/m³, to within about 0.007 from the k-points and how they are summed. The order has less symmetry than the crystal, and this is for the domain whose spins are reversed by the shortest step along [0 1 −1] and kept by that along [011].", "In meV per magnetic atom, the energy along [1 −1 0] less that along [0.22 0.22 1] is made of +0.0327 from spin–orbit coupling in second variation with smearing, −0.0017 from removing the smearing and −0.0246 from the dipolar fields between the atoms (without a sample's shape). Half the change in each element's spin–orbit energy is Mn +0.0886, Fe −0.0481, Zn −0.0066, N −0.0012. That splits what two elements cause together equally between them, and would add up to the first part if second order were exact.", "Orbital moments are means over a site's atoms, projected on orthogonalised (Löwdin) atomic orbitals, in second variation, and positive where parallel to the atom's spin.", "The dipolar part is summed over the spin density of the run without spin–orbit coupling. It leaves out each atom's field on itself, taking an atom to be all the points that lie nearest to it. With touching spheres as the atoms, it would be −0.0212 meV per magnetic atom, in place of −0.0246.", "In its projected form, r²SCAN sees the spin density only along the direction that is being tested, so a tilt of the spins away from that direction has no exchange field. Symmetry lets the spins cant when they lie along some of these directions. The projected form leaves out the energy of that canting, which can exceed the whole anisotropy, and reverse its sign.", "The finest k-mesh has 1,568 points. The directions' energies are summed on it by tetrahedra, which have no smearing but converge more slowly with the k-mesh. The density, the spin and orbital moments and the elements' shares have a Gaussian smearing of 0.1 eV. The PAW data and the cutoff, of 561 eV, are the defaults of the DFT code.", "The remaining notes are on the crystal's structure and ground state.", "In its magnetic order, a distortion strains the crystal by up to 1.0% and shifts atoms by up to 0.09 Å, which is averaged out in the structure that is given."]}, "run_times": {"this_property": ["r²SCAN single point (20 atoms, 196 k-points, spin-polarised): 33 s on 8 vCPUs (Intel Xeon).", "NumPy and SciPy, dipolar sum over the spin density: 5 s on 8 vCPUs (Intel Xeon).", "r²SCAN single point with force-theorem magnetic anisotropy, continued from the converged state (20 atoms, 196 k-points, 1,568-point k-mesh for the non-self-consistent bands, spin-polarised): 8.5 min on 8 vCPUs (Intel Xeon).", "Together these used 73 vCPU-minutes."]}}